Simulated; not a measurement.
{"formula": "Ir5Ga2Si", "space_group": "Pbam", "property": "orbital make-up of the electronic states", "method": {"name": "r²SCAN, with Löwdin's projections of the states", "program": "our DFT code", "known_error": "In our tests on 61 crystals, our DFT code and VASP agreed within 0.05 eV on a centre and 1 point on a share nine times in ten, but another choice of orbitals often changes a share by 10 to 60% of itself, and typically moves a centre by 0.1 eV, or by 0.3 for an early metal's d and 0.7 for a metal's p."}, "notes": ["Our DFT code projects the states on free atoms' orbitals, made orthogonal by Löwdin's method, and our own script averages over energy, so counts and shares are approximate.", "A shell's centre is the mean energy of the middle 80% of its filled states, over all its element's atoms, and its marks are the means around their 10% and 90% points. Its count includes its share of the bonds, so a formally empty shell has one too.", "Energies are from the Fermi level, and states are counted down to −12 eV, or −17 for Ga 4s, Ga 4p and Si 3p. A shell may have gaps between its marks, so its centre is a mean and needn't be a level. Weight in a distant band can pull a mark far out, and the centre too.", "Densities of states are of both spins, and are converged to about 5%, except beside narrow peaks and in dips. Those at the Fermi level are averaged over about 0.1 eV, so beside a steep edge they take in its tail.", "The rest of the states lies in shells that aren't named, such as most elements' outer s, or in no orbital, as between the atoms. Most metals' empty p shells aren't projected on, so their neighbours' counts and shares take in part of that weight.", "These states are calculated without spin–orbit coupling, which would split Ir 5d."], "values": {"filled_shells": {"Ir 5d": {"electrons_per_atom": 8.0, "centre_eV": -3.38, "lower_mark_eV": -6.4, "upper_mark_eV": -1.1}, "Ga 4s": {"electrons_per_atom": 1.1, "centre_eV": -8.3, "lower_mark_eV": -10.5, "upper_mark_eV": -3.5}, "Ga 4p": {"electrons_per_atom": 2.2, "centre_eV": -5.12, "lower_mark_eV": -9.1, "upper_mark_eV": -1.9}, "Si 3p": {"electrons_per_atom": 2.7, "centre_eV": -5.39, "lower_mark_eV": -8.5, "upper_mark_eV": -1.7}}, "states_at_the_fermi_level_per_eV_per_atom": 0.29, "mean_states_per_eV_per_atom_in_ranges_from_the_fermi_level": {"−1.5 to 0 eV": 0.72, "−0.3 to 0 eV": 0.27, "0 to 0.3 eV": 0.32, "0 to 1.5 eV": 0.37}, "shares_at_the_fermi_level_percent": {"Ir 5d": 85, "Ga 4p": 4, "Si 3p": 3, "Ga 4s": 1, "the rest": 7}, "states_at_the_fermi_level_per_eV_per_atom_of_its_element": {"Ir 5d": 0.4, "Ga 4s": 0.013, "Ga 4p": 0.049, "Si 3p": 0.067}}, "structure": {"cell": {"a": 5.287, "b": 10.19, "c": 4.093}, "sites": [["Ir", "2a", 0, 0, 0], ["Ir", "4g", 0.137, 0.2766, 0], ["Ir", "4h", 0.1633, 0.6069, 0.5], ["Ga", "4h", 0.1359, 0.8608, 0.5], ["Si", "2c", 0, 0.5, 0]], "relaxed_in": "r²SCAN", "starting_structure": "a calculated one from the Alexandria database"}, "ground_state": {"method": "r²SCAN", "program": "our DFT code", "energy_above_hull_meV_per_atom": 12, "magnetic_order": "none"}, "notes_on_the_results": {"notes": ["Within 1.5 eV of the Fermi level the density of states, per eV and atom and averaged over about 0.1 eV, is highest (1.24) at −1.30 eV. Within 1.5 eV of the Fermi level it is lowest (0.14) at +1.00 eV."]}, "run_times": {"this_property": ["Our DFT code, r²SCAN single point with density of states (16 atoms, 252 k-points, 1,456-point k-mesh for the density of states): 89 s on 16 vCPUs (Intel Xeon)."]}}